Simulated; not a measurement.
{"formula": "YTa3N6", "space_group": "P2_1/m", "property": "vacancy", "of": {"defect": "Ta vacancy", "site": ["Ta", "2e", 0.4849, 0.25, 0.3273], "charge": 0}, "method": {"name": "r²SCAN supercell, relaxed in a fixed cell", "program": "dft", "known_error": "In 25 pure metals the vacancy's energy was 0.3 eV from the measured one on average and up to 1.1 eV off, and five vacancies other than O's in compounds with a gap were 0.2 to 1.1 eV too low; no alloy or metallic compound was checked, and of magnetic compounds only two oxides, whose O vacancies were 0.3 and 0.9 eV too high."}, "notes": ["It is in a supercell of 80 atoms that repeats every 10.3 Å.", "In the compound the chemical potential of Ta is at most its element's, and wherever it is lower, the vacancy costs less by as much.", "This functional tends to spread electrons that may really be localised, with a distortion and a deep level, and no starting structure was made to localise a single one.", "Only the neutral defect was calculated, though in a crystal with a gap a charged one may cost less.", "An element's sites are numbered in the order in which the structure lists them.", "The values leave out spin–orbit coupling."], "values": {"formation_energy_with_its_atom_put_in_its_element_eV": 7.4, "the_same_with_no_atom_moved_eV": 12.79, "element_as": "bcc Ta (space group Im-3m)", "change_of_net_moment_muB": null}, "structure": {"cell": {"a": 8.531, "b": 3.151, "c": 8.862, "beta": 107.64}, "sites": [["Y", "2e", 0.0761, 0.25, 0.1959], ["Ta", "2e", 0.1641, 0.25, 0.5853], ["Ta", "2e", 0.4849, 0.25, 0.3273], ["Ta", "2e", 0.6807, 0.25, 0.0098], ["N", "2e", 0.1389, 0.25, 0.9496], ["N", "2e", 0.3866, 0.25, 0.5332], ["N", "2e", 0.4719, 0.25, 0.0956], ["N", "2e", 0.6928, 0.25, 0.767], ["N", "2e", 0.7542, 0.25, 0.2732], ["N", "2e", 0.9259, 0.25, 0.5918]], "relaxed_in": "r²SCAN", "starting_structure": "a calculated one from the Alexandria database"}, "ground_state": {"method": "r²SCAN", "program": "dft", "energy_above_hull_meV_per_atom": 58, "magnetic_order": "none"}, "notes_on_the_results": {"notes": ["Of the sites that DFT relaxed, the cheapest is Ta2.", "Relaxing moves the nearest atoms: 6 N by between 1.03 Å inwards and 0.33 Å outwards. The distances that shorten by 0.4 Å or more, to under 3.6 Å, are 1 N–N from 2.64 to 1.12 Å, 2 N–Y from 3.03 to 2.57 Å, 1 N–Y from 3.74 to 3.24 Å, 1 N–Ta from 3.76 to 3.32 Å, 1 N–Ta from 4.31 to 3.56 Å, 2 N–N from 3.51 to 3.02 Å and 3 more, which may include new bonds.", "It has no moment in this cell, where both spins share an odd number of electrons equally, though a lone vacancy would have at least one unpaired. The crystal's gap in r²SCAN is 0.84 eV, and the vacancy leaves 1.0 electrons in the conduction band or near it. In so small a cell, the vacancy's energy can lie 0.5 eV from a lone one's.", "A learned potential (PET-OMat) gave DFT its first guesses. It also pushed the atoms around this vacancy to look for other minima, and the lowest that it reached in that way led DFT to the form that counts. Such a search can miss a still lower one. 30 further starting structures for DFT had a new bond or two between the vacancy's anions, or one anion moved into the empty site. Those gave no clearly lower form. Also relaxed: Ta3 from a pushed guess, 0.15 eV higher (its largest move is N's 1.19 Å, its shortest new contact is N–N at 1.27 Å and its highest filled level lies about 1.1 eV above the valence band); Ta3 from a starting structure with bonded anions, 0.22 eV higher (its largest move is N's 1.49 Å, its shortest new contact is N–N at 1.29 Å and its highest filled level lies about 1.3 eV above the valence band); Ta3 from a starting structure with bonded anions, 0.25 eV higher (its largest move is N's 0.90 Å, its shortest new contact is N–N at 1.12 Å and its highest filled level lies about 1.0 eV above the valence band); Ta1 from a pushed guess, 0.34 eV higher; Ta1 from a starting structure with an anion in the empty site, 0.38 eV higher; Ta2 from a starting structure with an anion in the empty site, 0.38 eV higher; Ta2 from a starting structure with bonded anions, 0.40 eV higher; Ta1 from a starting structure with bonded anions, 0.58 eV higher; Ta3 from a starting structure with an anion in the empty site, 0.75 eV higher; Ta3 from a starting structure with bonded anions, 0.77 eV higher; Ta3 from a starting structure with bonded anions, 0.81 eV higher; Ta1 from a starting structure with an anion in the empty site, 0.93 eV higher; and 21 more.", "The remaining notes are on the crystal's structure and ground state.", "At its size, the gap in r²SCAN is typically 20 to 40% too narrow, by our tests, and can be under half the real one."]}, "run_times": {"this_property": ["The learned potential PET-OMat, relaxations of a supercell with a vacancy (79 atoms, 3 defect positions): 2.6 min on 16 vCPUs (AMD EPYC).", "r²SCAN relaxation in a fixed cell, 51 runs (16 k-points): from 57 s (79 atoms, 9 steps) to 3.4 min (79 atoms, 24 steps) on 16 vCPUs (AMD EPYC), summing to 1.7 h.", "r²SCAN single point, 78 runs: from 24 s (79 atoms, 16 k-points) to 92 s (79 atoms, 16 k-points, spin-polarised) on 16 vCPUs (AMD EPYC), summing to 83 min.", "r²SCAN single point, 3 runs: from 12 s (20 atoms, 64 k-points) to 2.4 min (79 atoms, 16 k-points, spin-polarised) on 4 vCPUs, summing to 2.8 min.", "Together these used 50 vCPU-hours.", "Its runs, timed or not, include those on the perfect crystal, but not any shared ones behind its element's energy."]}}